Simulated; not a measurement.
{"formula": "LaRuGe3", "space_group": "I4mm", "property": "surface energy and work function", "of": {"face": "(1 0 1)", "terminations": ["half a plane of La, with Ge at 0.97 Å beneath it as cut", "half a plane of La, with Ge at 1.06 Å beneath it as cut"]}, "method": {"name": "r²SCAN on a slab", "program": "dft", "known_error": "In our r²SCAN tests, work functions were 0.2 eV too low on average and up to 0.7 (37 faces of 16 crystals), and five elements' mean surface energies within 21% of measurement; compounds' are untested."}, "notes": ["The surface stress is rough: in our test on one face of a metal, it went from 0.8 to 1.9 N/m with the mesh and the thickness.", "The cut leaves half of one plane on each side, and a face that ends in a whole plane can have very different values.", "The cut breaks 24.4 La–Ge (3.22 to 3.45 Å), 10.2 La–Ru (3.45 to 3.53 Å), 4.1 Ge–Ge (2.78 Å) and 4.1 Ru–Ge (2.44 Å) bonds per nm², for the two new faces together.", "The slab's two sides differ, so its energy and stress are their means, and any pair of numbers is in the order of the terminations.", "The slab is bare and stoichiometric. A learned potential (PET-OMat) chose its cut and starting positions, from which r²SCAN relaxed it, with its middle held. A reconstruction may have been missed, and no other thickness was tried."], "caution": "The crystal's structure or ground state is in some doubt; see the notes after the results.", "structure": {"cell": {"a": 4.432, "c": 10.152}, "sites": [["La", "2a", 0, 0, 0], ["Ru", "2a", 0, 0, 0.3395], ["Ge", "2a", 0, 0, 0.5732], ["Ge", "4b", 0, 0.5, 0.2393]], "relaxed_in": "r²SCAN", "starting_structure": "a calculated one from the Materials Project", "slab": {"atoms": 40, "thickness_A": 16.2, "surface_cell": {"a": 5.97, "b": 8.65, "gamma": 108.0}}}, "values": {"mean_surface_energy_J_per_m2": 1.3, "work_function_eV": [3.19, 3.07], "mean_tensile_surface_stress_averaged_over_directions_N_per_m": 1.5, "outer_atoms_move_out_from_slab_middle_A": [{"La": -0.34}, {"La": -0.48}]}, "ground_state": {"method": "r²SCAN", "program": "dft", "energy_above_hull_meV_per_atom": 0, "magnetic_order": "none"}, "notes_on_the_results": {"notes": ["Another cut of this face gives 1.29 J/m², as the mean of its two sides.", "The remaining notes are on the crystal's structure and ground state.", "Learned potentials relaxed some other structures of this formula and put them higher, and DFT didn't calculate them, so one may still be lower."]}, "run_times": {"this_property": ["The learned potential PET-OMat, first guess at the structure, which DFT may not use (5 atoms): 10 s on 4 vCPUs (AMD EPYC).", "The learned potential PET-OMat, screening and relaxations of candidate slabs, 3 runs (at most 112 atoms): from 41 s (1 face) to 2.0 min (12 faces) on 16 vCPUs, summing to 3.6 min.", "r²SCAN relaxation in a fixed cell, 4 runs (cell with vacuum): from 53 s (30 atoms, 45 k-points, 7 steps) to 3.1 min (40 atoms, 35 k-points, 7 steps) on 16 vCPUs (AMD EPYC), summing to 6.1 min.", "r²SCAN single point, 6 runs: from 40 s (10 atoms, 1,183 k-points) to 3.7 min (40 atoms, 70 k-points, cell with vacuum) on 16 vCPUs (AMD EPYC), summing to 10 min.", "r²SCAN single point, 2 runs (5 atoms): 66 s (2,340 k-points) and 1.7 min (2,704 k-points) on 4 vCPUs (AMD EPYC).", "Together these used 5.5 vCPU-hours.", "These runs were for 4 cuts of its faces together."]}}